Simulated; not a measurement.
{"formula": "Ca4Ta2O9", "space_group": "P2_1/c", "property": "point defect", "of": {"defect": "W on Ta's site", "site": ["Ta", "4e", 0.3322, 0.5105, 0.1641]}, "method": {"name": "HSE06 supercell at one k-point, with the atoms held where r²SCAN left them after a search in PBEsol, and corrected for its size", "program": "VASP 6.6.1, with our DFT code for the band gap and the permittivities, and pydefect 0.10.1 for the correction"}, "notes": ["Where W has a partly filled d or f shell, its levels are less sure, since its structures and spins come from semilocal functionals, and a hybrid too can misplace such a shell.", "Each charge's spin was chosen at a k-point that splits degenerate levels, and in PBEsol unless another came close there, so a higher one may be the true one. Only the nearest neighbours are listed, so longer bonds may be left out.", "In such a compound of Ta, HSE06's gap may be too wide as well as too narrow, and the levels' depths err with it.", "Spin–orbit coupling is left out, though it is strong in the 5d shell of W, so any level or spin that involves that shell is less sure.", "The remaining notes are on the crystal's structure and ground state.", "In a wide-gap oxide of Ti, V, Nb, Ta, Mo or W, the gap in r²SCAN is typically 0 to 15% below the measured edge of absorption, by our tests."], "values": {"host_band_gap_eV": 5.58, "stable_charges": [1, 0, -1, -2], "transition_levels": [{"charges": "+1/0", "above_valence_band_eV": 3.97, "below_conduction_band_eV": 1.61}, {"charges": "0/-1", "above_valence_band_eV": 4.6, "below_conduction_band_eV": 0.98}, {"charges": "-1/-2", "above_valence_band_eV": 5.1, "below_conduction_band_eV": 0.48}]}, "structure": {"cell": {"a": 9.807, "b": 5.519, "c": 17.046, "beta": 124.04}, "sites": [["Ca", "2a", 0, 0, 0], ["Ca", "2d", 0.5, 0, 0.5], ["Ca", "4e", 0.0463, 0.0196, 0.395], ["Ca", "4e", 0.2855, 0.5033, 0.7709], ["Ca", "4e", 0.3773, 0.0183, 0.0715], ["Ta", "4e", 0.174, 0.5079, 0.3358], ["Ta", "4e", 0.3322, 0.5105, 0.1641], ["O", "4e", 0.0458, 0.699, 0.7498], ["O", "4e", 0.1226, 0.6154, 0.4238], ["O", "4e", 0.172, 0.1702, 0.5533], ["O", "4e", 0.1979, 0.7039, 0.6293], ["O", "4e", 0.2236, 0.0923, 0.735], ["O", "4e", 0.2638, 0.2103, 0.4038], ["O", "4e", 0.378, 0.6783, 0.3987], ["O", "4e", 0.4434, 0.6183, 0.1069], ["O", "4e", 0.48, 0.2089, 0.2176]], "relaxed_in": "r²SCAN", "starting_structure": "a calculated one from the Materials Project"}, "ground_state": {"method": "r²SCAN", "program": "our DFT code", "energy_above_hull_meV_per_atom": 0, "magnetic_order": "none"}, "notes_on_the_results": {"notes": ["Charges from +1 to −3 were calculated, in a supercell of 120 atoms whose images lie 11.0 Å apart. There, at one mean-value k-point, away from Γ, VASP relaxed 22 defect structures with PBEsol, and then, with r²SCAN, the best at each charge that the defect held. A relaxation stops, often at its first step in the second functional, once it is predicted to gain under 4 meV more in the first or 8 meV in the second, and that gain is counted. One that runs out of steps may have up to 50 meV left. The size correction (after Kumagai and Oba) uses a static permittivity of 19 to 36 by axis. Of two sites it is on the one that is lowest at a charge of +1, by 0.00 eV in PBEsol. Its other charges were started only there, and on another site its levels may differ.", "VASP then ran HSE06 on five of the defect's structures and on the perfect cell, with the atoms held. Those are the states that were stable in r²SCAN or might become so, with any other spin that lay lowest in PBEsol but that neither of the two could hold, and the hybrid hasn't tested any other charge. The valence-band top is the perfect cell's highest level, moved by r²SCAN's step from its k-point to the true top, and the gap of 5.6 eV is HSE06's by our DFT code. These values leave out spin–orbit coupling, which narrows the ground state's gap by 0.05 eV.", "As the Fermi level rises through the gap, the defect's charge goes from +1 to 0, then −1, then −2. (+1/0) lies 3.97 eV above the valence-band top and 1.61 eV below the conduction-band bottom. (0/−1) lies 4.60 eV above the valence-band top and 0.98 eV below the conduction-band bottom. (−1/−2) lies 5.10 eV above the valence-band top and 0.48 eV below the conduction-band bottom.", "Counting from the valence-band top, the study from r²SCAN's energies, in the same gap, has (+1/0) at 4.13 eV; (0/−1) at 4.64 eV; (−1/−2) at 5.01 eV.", "At a charge of +1, it has 6 O at 1.87 to 2.05 Å, where Ta had 6 O at 1.92 to 2.12 Å. At a charge of 0, with one unpaired electron and 83% of the atoms' spin on one W, it has 6 O at 1.88 to 2.11 Å, where Ta had 6 O at 1.92 to 2.12 Å. At a charge of −1, with two unpaired electrons and 86% of the atoms' spin on one W, it has 6 O at 1.95 to 2.13 Å, where Ta had 6 O at 1.92 to 2.12 Å. At a charge of −2, with three unpaired electrons and 83% of the atoms' spin on one W, it has 6 O at 2.02 to 2.12 Å, where Ta had 6 O at 1.92 to 2.12 Å.", "In HSE06 some of the charge is in a band at a charge of −3, so that state is left out."], "on_the_method": {"known_error": "Twenty donors' levels were 0.13 eV from measured ones on average, but the eight deeper than 0.1 eV were 0.3 off and the worst 1.2."}}, "run_times": {"this_property": ["Our DFT code, r²SCAN single point (60 atoms, 16 k-points): 13 s on 16 vCPUs (AMD EPYC).", "Our DFT code, HSE06 single point with band energies (60 atoms, 8 k-points, bands at 3 k-points): 5.3 min on 32 vCPUs (AMD EPYC).", "Our DFT code, r²SCAN single point with band energies (60 atoms, 30 k-points, bands at 4 k-points): 22 s on 16 vCPUs (AMD EPYC).", "Our DFT code, r²SCAN DFPT Γ-point phonons, permittivity and Born charges with their ground state (60 atoms, 16 k-points, further k-points of its own for the field's response): 6.3 min on 16 vCPUs (AMD EPYC).", "pydefect, finite-size charge corrections, 29 runs: 2 to 3 s each on 4 vCPUs (AMD EPYC), summing to 69 s.", "Its runs, timed or not, include those on the perfect crystal, and the semilocal search for the defect's structures."]}}